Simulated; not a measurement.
{"formula": "Ba3CaOs2O9", "space_group": "P-3m1", "property": "magnetocrystalline anisotropy and orbital moments", "method": {"name": "r²SCAN with spin–orbit coupling, in the projected form, by second variation", "program": "dft", "known_error": "On insulators with first-row d³ or high-spin d⁵ ions in our tests, it missed the measured anisotropy by up to 0.35 meV per magnetic atom. On eight of those in the DFT code, second variation missed by up to 0.13 meV, which was half of that crystal's measured value, and gave the wrong sign for one with a tiny anisotropy. r²SCAN has no unique form for spins that can tilt. On 60 random magnets with small cells, in the DFT code but with older PAW data and coarser k-meshes, the spin–orbit part in its multicollinear form, which we trust less, differed from the projected form's by a median of 21%, and had the other sign for 6. In the projected form, second variation came within 10% of self-consistent runs for 56 of the 58 of those that had both."}, "notes": ["In the calculated order, spins are opposed in all of the Os–Os pairs at 4.06 Å and in none at 5.83 Å. The real crystal's pattern can be another.", "With so heavy an element, second variation can be a third off a self-consistent result.", "With 4d and 5d ions we have set three insulators against measurements, whose sizes are uncertain by a factor of two or three. For SrRu₂O₆ and NaOsO₃ r²SCAN gave the measured easy axis, but a smaller size, by up to about five times, or fifteen with canting left out. For (NH₄)₂ReF₆, with rubidium standing in for its ammonium, it gave about twice the size that a powder's susceptibility suggests, and the other sign.", "The anisotropy is for 0 K, and includes the dipolar energy. We haven't tested the orbital moments against measurements.", "An element's sites are numbered as they come in the structure.", "The remaining notes are on the crystal's structure and ground state.", "With spin–orbit coupling a gap in r²SCAN is usually too narrow, so it needn't be nearer the real one than the gap without.", "The magnetic orders were compared without spin–orbit coupling, which is strong on Os, and can change which is lowest.", "r²SCAN can choose the wrong magnetic order, or give one to a crystal that really has none."], "caution": "The crystal's structure or ground state is in some doubt; see the notes after the results.", "values": {"anisotropy_constant_MJ_per_m3": 3.16, "anisotropy_energy_meV_per_magnetic_atom": 2.1, "easy_axis": "c", "direction_is_clear_of_the_known_error": true, "orbital_moments_μB": {"spins along c": {"Os": -0.079, "O2": 0.013}, "spins along a": {"Os": -0.069, "O2": 0.013}}}, "structure": {"cell": {"a": 5.831, "c": 7.161}, "sites": [["Ba", "1a", 0, 0, 0], ["Ba", "2d", "1/3", "2/3", 0.3359], ["Ca", "1b", 0, 0, 0.5], ["Os", "2d", "1/3", "2/3", 0.8418], ["O", "3e", 0.5, 0, 0], ["O", "6i", 0.1792, 0.8208, 0.6871]], "relaxed_in": "r²SCAN", "starting_structure": "a calculated one from the Alexandria database"}, "ground_state": {"method": "r²SCAN", "program": "dft", "energy_above_hull_meV_per_atom": 0, "magnetic_order": "antiferromagnetic"}, "notes_on_the_results": {"notes": ["Spin–orbit coupling is added to the collinear state by second variation. In r²SCAN the spin moments within atomic spheres are Os ±1.15, O2 ±0.13 μB. Without spin–orbit coupling, and on a rough k-mesh, the gap is about 1.2 eV.", "The easy axis is c. Spins at right angles to it, along a, cost 2.08 meV per magnetic atom more, so K = 3.16 MJ/m³, to within about 0.01 from the k-points and their smearing.", "In meV per magnetic atom, the energy along a less that along c is made of +2.09 from spin–orbit coupling in second variation and −0.01 from the dipolar fields between the atoms (without a sample's shape). Half the change in each element's spin–orbit energy is Ba −0.06, Ca −0.01, Os +2.21, O +0.00. That splits what two elements cause together equally between them, and would add up to the first part if second order were exact.", "Orbital moments are means over a site's atoms, projected on orthogonalised (Löwdin) atomic orbitals, in second variation, and positive where parallel to the atom's spin.", "The dipolar part is summed over the spin density of the run without spin–orbit coupling. It leaves out each atom's field on itself, taking an atom to be all the points that lie nearest to it.", "In its projected form, r²SCAN sees the spin density only along the direction that is being tested, so a tilt of the spins away from that direction has no exchange field.", "The finest k-mesh has 512 points, with a smearing of 0.05 eV. The directions are compared by their free energies at that smearing. The PAW data and the cutoff, of 594 eV, are the defaults of the DFT code.", "The remaining notes are on the crystal's structure and ground state.", "Without a U, the gap in r²SCAN of a compound with moments on an open d shell can be several times too narrow."]}, "run_times": {"this_property": ["r²SCAN single point (15 atoms, 4×4×4 k-mesh, spin-polarised): 27 s on 4 vCPUs (Intel Xeon).", "NumPy and SciPy, dipolar sum over the spin density: 19 s on 4 vCPUs (Intel Xeon).", "r²SCAN single point with force-theorem magnetic anisotropy, continued from the converged state (15 atoms, 4×4×4 k-mesh, 8×8×8 k-mesh for the non-self-consistent bands, spin-polarised): 3.3 min on 4 vCPUs (Intel Xeon).", "Together these used 16 vCPU-minutes."]}}